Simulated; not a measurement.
{"formula": "Cs2CdCr4O14·2H2O", "space_group": "P-1", "property": "relaxed structure and formation energy", "method": {"name": "r²SCAN", "program": "dft", "known_error": "On oxides and halides in our tests, it missed measured formation enthalpies by 0.07 eV per atom and volumes by 1% on average. Its competing phases and elements may have used any of our builds. Put on one zero, their energies agreed within 0.13 meV per atom in nine of ten, but about one magnetic run in fifty ended in another state."}, "notes": ["The hull is built from a list of measured and predicted phases of these elements, in the same method. Most of those were relaxed by a learned potential and then loosely by DFT, which in a few left the potential's cell as it was.", "In our tests the cohesive energies of 22 transition metals missed by 0.4 eV per atom on average, and a compound carries its elements' errors in proportion.", "A label such as Cr1 counts that element's sites, in the structure's order.", "Our list of phases has no other structure of this formula, so none was compared.", "In a chromate or an alkali metal's vanadate, the gap in r²SCAN can be too wide, as four were by 15 to 23% in our tests."], "structure": {"cell": {"a": 7.542, "b": 7.968, "c": 8.042, "alpha": 90.99, "beta": 117.77, "gamma": 97.03}, "sites": [["Cs", "2i", 0.2647, 0.6679, 0.7422], ["Cd", "1a", 0, 0, 0], ["Cr", "2i", 0.262, 0.1724, 0.4944], ["Cr", "2i", 0.2894, 0.6496, 0.2436], ["O", "2i", 0.111, 0.5731, 0.2856], ["O", "2i", 0.1036, 0.1596, 0.2698], ["O", "2i", 0.1709, 0.267, 0.6101], ["O", "2i", 0.2257, 0.1879, 0.9572], ["O", "2i", 0.2344, 0.8151, 0.1246], ["O", "2i", 0.3026, 0.9897, 0.5651], ["O", "2i", 0.3356, 0.51, 0.1261], ["O", "2i", 0.5067, 0.7072, 0.4637], ["H", "2i", 0.1924, 0.2082, 0.8264], ["H", "2i", 0.2414, 0.3004, 0.0181]], "relaxed_in": "r²SCAN", "before_relaxation": {"source": "a calculated one from the Materials Project", "space_group": "P-1", "cell": {"a": 7.71, "b": 8.133, "c": 8.171, "alpha": 91.15, "beta": 116.9, "gamma": 98.54}, "sites": [["Cs", "2i", 0.2675, 0.6724, 0.7405], ["Cd", "1a", 0, 0, 0], ["Cr", "2i", 0.2635, 0.1749, 0.4982], ["Cr", "2i", 0.2847, 0.6548, 0.2297], ["O", "2i", 0.1038, 0.5757, 0.2691], ["O", "2i", 0.1187, 0.1605, 0.2731], ["O", "2i", 0.1719, 0.2778, 0.6063], ["O", "2i", 0.2198, 0.1928, 0.9476], ["O", "2i", 0.233, 0.8182, 0.1105], ["O", "2i", 0.283, 0.9921, 0.5699], ["O", "2i", 0.332, 0.5153, 0.1141], ["O", "2i", 0.4959, 0.7156, 0.45], ["H", "2i", 0.1874, 0.2116, 0.8175], ["H", "2i", 0.238, 0.3058, 0.008]]}}, "values": {"formation_energy_eV_per_atom": -1.708, "energy_above_hull_meV_per_atom": 0, "cohesive_energy_eV_per_atom": 4.34, "band_gap_eV": 2.98, "gap_is_direct": false, "least_direct_gap_eV": 3.0, "density_g_per_cm3": 3.32, "volume_Å3_per_atom": 15.66, "magnetic_order": "none", "dimensions_of_bonding": 3, "is_polar": false, "nearest_neighbours_Å": {"O–H": 0.98, "Cr–O": 1.58, "Cd–O": 2.24, "Cs–O": 3.0}, "neighbours": {"Cs": "11 O at 3.00 to 3.48 Å", "Cd": "6 O (2 at 2.24, 2 at 2.28 and 2 at 2.31 Å) [CdO₆ octahedron, angles 84 to 96°]", "Cr1 and Cr2": "4 O at 1.58 to 1.76 Å [CrO₄ tetrahedron, uneven bonds]", "O1, O3 and O7": "1 Cr at 1.59 to 1.62 Å and 2 Cs at 3.13 to 3.33 Å", "O2 and O5": "1 Cr at 1.62 to 1.63 Å, 1 Cd at 2.24 to 2.31 Å (Cr–O–Cd 142 to 145°) and 1 Cs at 3.21 to 3.39 Å", "O4": "2 H at 0.98 Å (105° apart), 1 Cd at 2.28 Å and 1 Cs at 3.48 Å", "O6": "1 Cr at 1.58 Å and 1 Cs at 3.00 Å", "O8": "2 Cr at 1.76 Å (127° apart) and 1 Cs at 3.48 Å", "H1": "1 O at 0.98 Å, facing 1 O at 1.75 Å (O–H···O 171°)", "H2": "1 O at 0.98 Å, facing 1 O at 1.77 Å (O–H···O 164°)"}, "shortest_distances_of_other_pairs_Å": {"Cr–Cr": 3.16, "Cd–Cr": 3.66, "Cs–Cr": 3.91}, "lowest_mixture_of_other_formulas": [{"formula": "Cs2Cr2O7", "space_group": "C2/c", "share_of_atoms": 0.306, "formation_energy_eV_per_atom": -2.046, "structure_is_by_analogy": true}, {"formula": "H2O", "space_group": "Cmc2_1", "share_of_atoms": 0.222, "formation_energy_eV_per_atom": -1.045, "structure_is_from": "the Materials Project"}, {"formula": "CdCrO4", "space_group": "Cmcm", "share_of_atoms": 0.222, "formation_energy_eV_per_atom": -1.711, "structure_is_from": "the Materials Project"}, {"formula": "CsCr3O8", "space_group": "C2/m", "share_of_atoms": 0.222, "formation_energy_eV_per_atom": -2.076, "structure_is_by_analogy": true}, {"formula": "O2", "space_group": "C2/m", "share_of_atoms": 0.028, "formation_energy_eV_per_atom": -0.028, "structure_is_from": "the Materials Project"}], "energy_above_that_mixture_meV_per_atom": -8}, "notes_on_the_results": {"notes": ["DFT reaches this structure both by itself and after a learned potential has taken the relaxation's first steps. No distortion of lower symmetry was looked for, except any that an order of spins or orbitals brings, so the crystal may be unstable against one.", "Through its 6 O, Cd shares corners with 4 Cr. Through its 4 O, each Cr shares corners with 1 Cd and 1 Cr (Cr–O–Cr 127°). That count leaves out Cs.", "The formation energy is relative to bcc Cs, hcp Cd, antiferromagnetic bcc Cr, O₂ molecules and H₂ molecules.", "The CsCr₃O₈ in the mixture lies 7 meV per atom below a measured form, which is in space group Pnma (COD 1542252).", "No moments survive from a start with parallel spins.", "The band gap is indirect, from the zone-boundary point k = (0, 0.5, −0.5) to a point near k = (−0.2, 0.17, 0.12). The least direct gap lies at the zone-boundary point k = (0, 0.5, −0.5). Here k is in the reciprocal axes of the conventional cell."]}, "run_times": {"relaxation_and_ground_state": ["The learned potential PET-OMat, first guess at the structure, which DFT may not use (27 atoms): 21 s on 4 vCPUs (AMD EPYC).", "r²SCAN single point, 3 runs (27 atoms): from 12 s (3×3×3 k-mesh, spin-polarised) to 17 s (120 k-points) on 16 vCPUs (AMD EPYC), summing to 46 s.", "r²SCAN relaxation, 2 runs (27 atoms): 13 s (18 k-points, 7 steps) and 23 s (3×3×3 k-mesh, 9 steps) on 16 vCPUs (AMD EPYC).", "r²SCAN single point with band energies, 3 runs (27 atoms, 3×3×3 k-mesh): from 11 s (bands at 15 k-points) to 20 s (bands at 118 k-points) on 16 vCPUs (AMD EPYC), summing to 44 s.", "Together these used 35 vCPU-minutes."]}}